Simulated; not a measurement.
{"material": "Fd-3m HfMo₂(100) on Pnma Ni₂Ge(100)", "family": "joints between two conductors", "design": {"substrate": "Ni2Ge", "film": "HfMo2", "fit": 1}, "method": "One abrupt interface between two stoichiometric slabs in vacuum, at 0 K, with the film strained to the substrate. Indices are on the axes of each space group's standard setting. Each crystal was relaxed beforehand in r²SCAN+rVV10 in VASP. The learned potential PET-MAD ranked its faces and endings, and with D3 chose the arrangement, and but for magnetic metals and some other magnets set the film's thinning and inner displacements and each slab's far face, which DFT holds as they are. r²SCAN+rVV10 in our DFT code (PAW, 480 eV, dipole correction) relaxed up to 6 Å on each side of the interface, and the same atoms of each slab alone, for up to three pairs of endings. The values are those of the pair with the highest work of separation less the cost of its two cuts, which is the potential's less what the bare slabs gain in DFT.", "check_against_measurements": {"summary": "The works were compared with published values for 30 pairs. The 6 pairs of solid elements, whose values rest on estimated surface energies, were 0.27 J/m² off (root mean square), but the 24 of a metal on a carbide, nitride or boride, mostly measured as liquid drops and then raised by 28% (the median by which the solid metals' calculated surface energies exceed their liquids' measured surface tensions), were 1.3 J/m² too high on average, and their differences hardly beat predicting none (1.15 against 1.26 J/m²). The work functions of 41 faces, nearly all of elements, were 0.31 eV off, and 0.11 eV too low on average. Works between other compounds, and the distance, are unchecked. About a fifth of the library was added after this comparison: most of its magnets, ordered alloys and semimetals, every crystal of over 24 atoms, and those with Pr, Nd or a noble gas.", "properties": {"work of separation": {"bar": "missed, with an error in a change of 1.18 J/m², against a bar of 0.45 and 1.44 for predicting no change", "least_change_taken_as_resolved": "1.45 J/m²"}, "contact potential": {"bar": "missed, with an error in a change of 0.41 eV, against a bar of 0.30 and 0.82 for predicting no change", "least_change_taken_as_resolved": "0.45 eV"}}}, "warnings": ["Nothing tests how far the two crystals would react in time, or whether this interface could be grown. Other faces, endings or oxygen contents can give very different values."], "caution": "Some of these results are doubtful; see the notes after them.", "substrate": {"formula": "Ni2Ge", "space_group": "Pnma", "lattice_lengths_A": [5.055, 3.787, 7.165], "face": "(100)", "cells_in_the_ending": 1, "outer_planes_before_relaxing": "Ni, NiGe at 0.7 Å, NiGe at 1.3 Å, Ni at 2.1 Å", "on_the_relaxed_bare_face": "each element's outermost atom lies at a depth of 0.0 Å for Ni and 0.4 Å for Ge", "bare_work_function_eV": 4.84}, "film": {"formula": "HfMo2", "space_group": "Fd-3m", "lattice_lengths_A": [7.535, 7.535, 7.535], "face": "(100)", "cells_in_the_ending": 1, "outer_planes_before_relaxing": "Hf, Mo₂ at 0.9 Å, Hf at 1.9 Å, Mo₂ at 2.8 Å", "on_the_relaxed_bare_face": "each element's outermost atom lies at a depth of 0.0 Å for Hf and 0.7 Å for Mo", "note": "The lattice lengths are the unstrained crystal's, and the bare levels the strained film's.", "bare_work_function_eV": 3.84}, "fit": "2 cells of HfMo₂(100) on 2 of Ni₂Ge(100), with [010] along [001], in 54.3 Å² and 102 atoms; the film is strained by +0.5% and −4.9% in the plane and +2.5% along its normal", "values": {"work_of_separation_J_per_m2": 4.32, "shortest_distance_across_A": 2.56, "contact_potential_eV": -0.99}, "standard_errors": {"work_of_separation_J_per_m2": 0.12, "contact_potential_eV": 0.14, "shortest_distance_across_A": 0.09}, "definitions": {"work_of_separation_J_per_m2": "The energy to part the interface into two relaxed slabs, with the film still strained.", "shortest_distance_across_A": "The shortest distance between an atom of the substrate and one of the film.", "contact_potential_eV": "The film's work function less the substrate's, on the bare faces that join.", "standard_errors": "Rough allowances for tied endings, a field in a slab, charge in r²SCAN's bands or a semimetal's gap on the k-mesh. They aren't statistical, and leave out the method's own error."}, "search": ["the learned potential PET-MAD, with D3's dispersion, relaxed 32 placings of 3 pairs of endings, and has a work of separation of 4.27 J/m² for this one", "Ni₂Ge ends, before relaxing and in one cell of its face, in Ni, NiGe at 0.7 Å, NiGe at 1.3 Å, Ni at 2.1 Å", "HfMo₂ ends, before relaxing and in one cell of its face, in Hf, Mo₂ at 0.9 Å, Hf at 1.9 Å, Mo₂ at 2.8 Å"], "other_endings": ["in the same DFT with HfMo₂ ending in Mo₂, Hf at 0.9 Å, Mo₂ at 1.9 Å, Hf at 2.8 Å, which ranks 0.06 J/m² behind: contact potential −1.06 eV and work of separation 4.27 J/m², with a bare work function of 3.78 eV for HfMo₂ and Mo–Ni nearest across (its joined cell's furthest atom, of Ni, moved 1.96 Å; less sure, for a rearranged joined cell)", "in the same DFT with HfMo₂ ending in Mo, Hf at 0.9 Å, Mo₂ at 1.9 Å, Hf at 2.8 Å (the cut goes through a plane of Mo₂, and leaves it partly filled, with Mo), which ranks 0.08 J/m² behind: contact potential −1.27 eV and work of separation 4.56 J/m², with a bare work function of 3.56 eV for HfMo₂ and Mo–Ni nearest across (its joined cell's furthest atom, of Ni, moved 2.23 Å; less sure, for a rearranged joined cell)", "another pair of endings ties with the first, in this ranking or in the potential's alone, so its values could have come first"], "bonding": "shortest distance across 2.56 Å (Mo–Ge, the film's atom first); contacts within 1.17 times their covalent radii and 0.7 Å of both atoms' shortest: Mo–Ge 9.2 per nm² at 2.56–2.82 Å, Hf–Ni 16.6 per nm² at 2.56–3.16 Å, Mo–Ni 14.7 per nm² at 2.57–3.25 Å, Hf–Ge 9.2 per nm² at 2.70–3.25 Å", "structure": {"cell_A": [[0.0, 7.165, 0.0], [-7.573, 0.0, 0.0], [0.0, 0.0, 38.4]], "symbols": "Ni Ni Ge Ge Ni Ni Ni Ni Ge Ge Ni Ni Ni Ni Ge Ge Ni Ni Ni Ni Ge Ge Ni Ni Ni Ni Ge Ge Ni Ni Ni Ni Ge Ge Ni Ni Ni Ni Ge Ge Ni Ni Ni Ni Ge Ge Ni Ni Ni Ni Ge Ge Ni Ni Ni Ni Ge Ge Ni Ni Mo Mo Hf Mo Mo Hf Mo Mo Hf Mo Mo Hf Mo Mo Hf Mo Mo Hf Mo Mo Hf Mo Mo Hf Mo Mo Hf Mo Mo Hf Mo Mo Hf Mo Mo Hf Mo Mo Hf Mo Mo Hf", "substrate_atoms": 60, "positions_from_the_learned_potential_A": [[-2.84, 4.96, 6.69], [-2.84, 0.34, 7.36], [-2.84, 2.66, 7.16], [-0.94, 6.24, 7.15], [-0.94, 3.95, 7.9], [-0.94, 1.53, 8.48], [-2.84, 5.56, 9.02], [-2.84, 3.07, 9.56], [-2.84, 0.72, 9.73], [-0.94, 4.36, 10.17], [-0.94, 6.69, 10.39], [-0.95, 2.03, 11.02], [-2.84, 5.1, 11.49], [-2.84, 0.43, 12.1], [-2.84, 2.77, 12.3], [-0.95, 6.35, 12.7], [-0.95, 4.01, 12.89], [-0.9, 1.49, 13.54], [-2.86, 5.64, 14.0], [-2.84, 3.16, 14.56], [-2.92, 0.74, 14.71], [-0.96, 4.36, 15.22], [-0.98, 6.7, 15.42], [-1.01, 2.02, 15.96], [-2.87, 5.06, 16.52], [-2.75, 0.54, 17.0], [-2.95, 2.7, 17.82], [-1.22, 6.14, 17.83], [-0.99, 3.83, 17.64], [-1.05, 1.57, 18.77], [-6.63, 4.96, 6.69], [-6.62, 0.34, 7.36], [-6.62, 2.66, 7.16], [-4.73, 6.24, 7.15], [-4.73, 3.95, 7.9], [-4.73, 1.53, 8.48], [-6.62, 5.56, 9.02], [-6.63, 3.07, 9.56], [-6.62, 0.72, 9.73], [-4.73, 4.36, 10.17], [-4.73, 6.69, 10.39], [-4.73, 2.03, 11.02], [-6.63, 5.1, 11.49], [-6.63, 0.43, 12.1], [-6.63, 2.77, 12.3], [-4.73, 6.35, 12.7], [-4.73, 4.01, 12.89], [-4.79, 1.52, 13.48], [-6.61, 5.65, 14.03], [-6.59, 3.12, 14.63], [-6.52, 0.71, 14.98], [-4.74, 4.5, 15.27], [-4.83, 6.68, 16.3], [-4.56, 2.08, 15.89], [-6.69, 5.11, 16.6], [-7.06, 0.46, 17.3], [-6.55, 2.78, 17.02], [-5.72, 6.24, 18.57], [-4.64, 4.26, 18.25], [-4.98, 1.51, 18.2], [-4.28, 6.23, 31.71], [-2.04, 0.97, 31.69], [-6.94, 0.02, 30.79], [-4.11, 0.9, 29.9], [-2.2, 6.29, 29.9], [-5.05, 5.39, 28.92], [-4.1, 2.7, 27.96], [-6.0, 0.91, 27.97], [-3.16, 0.02, 27.0], [-4.1, 4.49, 26.05], [-6.0, 6.28, 26.05], [-5.05, 1.8, 25.08], [-4.1, 6.27, 24.12], [-2.21, 0.9, 24.15], [-6.95, 0.01, 23.19], [-4.1, 0.88, 22.25], [-2.21, 6.23, 22.18], [-5.03, 5.38, 21.25], [-4.04, 2.72, 20.35], [-6.1, 0.9, 20.38], [-3.19, 0.03, 19.51], [-0.49, 2.64, 31.71], [-5.83, 4.55, 31.69], [-3.16, 3.6, 30.79], [-0.32, 4.49, 29.9], [-5.99, 2.71, 29.9], [-1.26, 1.81, 28.92], [-0.31, 6.28, 27.96], [-2.22, 4.49, 27.97], [-6.94, 3.6, 27.0], [-0.32, 0.91, 26.05], [-2.21, 2.7, 26.05], [-1.26, 5.39, 25.08], [-0.32, 2.71, 24.15], [-5.99, 4.5, 24.13], [-3.15, 3.6, 23.18], [-0.34, 4.51, 22.21], [-6.0, 2.71, 22.26], [-1.28, 1.83, 21.36], [-0.33, 6.33, 20.25], [-2.24, 4.41, 20.02], [-6.89, 3.6, 19.58]], "relaxed_positions_A": [[-2.84, 4.96, 6.69], [-2.84, 0.34, 7.36], [-2.84, 2.66, 7.16], [-0.94, 6.24, 7.15], [-0.94, 3.95, 7.9], [-0.94, 1.53, 8.48], [-2.84, 5.56, 9.02], [-2.84, 3.07, 9.56], [-2.84, 0.72, 9.73], [-0.94, 4.36, 10.17], [-0.94, 6.69, 10.39], [-0.95, 2.03, 11.02], [-2.84, 5.1, 11.49], [-2.84, 0.43, 12.1], [-2.84, 2.77, 12.3], [-0.95, 6.35, 12.7], [-0.95, 4.01, 12.89], [-0.89, 1.48, 13.58], [-2.87, 5.71, 14.04], [-2.83, 3.2, 14.54], [-2.9, 0.81, 14.76], [-0.98, 4.41, 15.25], [-0.98, 6.75, 15.45], [-1.04, 2.14, 16.04], [-2.89, 5.05, 16.6], [-2.82, 0.58, 17.04], [-2.89, 2.75, 17.83], [-1.19, 6.28, 17.78], [-0.92, 3.96, 17.77], [-1.04, 1.52, 18.79], [-6.63, 4.96, 6.69], [-6.62, 0.34, 7.36], [-6.62, 2.66, 7.16], [-4.73, 6.24, 7.15], [-4.73, 3.95, 7.9], [-4.73, 1.53, 8.48], [-6.62, 5.56, 9.02], [-6.63, 3.07, 9.56], [-6.62, 0.72, 9.73], [-4.73, 4.36, 10.17], [-4.73, 6.69, 10.39], [-4.73, 2.03, 11.02], [-6.63, 5.1, 11.49], [-6.63, 0.43, 12.1], [-6.63, 2.77, 12.3], [-4.73, 6.35, 12.7], [-4.73, 4.01, 12.89], [-4.79, 1.5, 13.51], [-6.61, 5.71, 14.04], [-6.61, 3.18, 14.63], [-6.56, 0.79, 14.96], [-4.72, 4.5, 15.26], [-4.8, 6.73, 16.05], [-4.54, 2.17, 15.92], [-6.64, 5.14, 16.59], [-6.96, 0.47, 17.27], [-6.52, 2.8, 17.07], [-5.66, 6.21, 18.53], [-4.66, 4.19, 18.36], [-4.91, 1.5, 18.24], [-4.29, 6.1, 31.81], [-2.05, 0.84, 31.79], [-6.95, -0.11, 30.89], [-4.12, 0.78, 30.0], [-2.21, 6.16, 30.0], [-5.06, 5.26, 29.02], [-4.11, 2.57, 28.07], [-6.01, 0.79, 28.07], [-3.16, -0.11, 27.11], [-4.11, 4.36, 26.15], [-6.01, 6.15, 26.15], [-5.06, 1.68, 25.18], [-4.1, 6.15, 24.2], [-2.22, 0.77, 24.21], [-6.96, -0.12, 23.23], [-4.11, 0.77, 22.29], [-2.2, 6.11, 22.23], [-5.04, 5.26, 21.31], [-4.02, 2.59, 20.38], [-6.11, 0.74, 20.39], [-3.19, -0.11, 19.53], [-0.5, 2.52, 31.81], [-5.84, 4.42, 31.79], [-3.16, 3.47, 30.89], [-0.33, 4.36, 30.0], [-6.0, 2.58, 30.0], [-1.27, 1.68, 29.02], [-0.32, 6.15, 28.07], [-2.22, 4.37, 28.07], [-6.95, 3.47, 27.11], [-0.32, 0.78, 26.15], [-2.22, 2.57, 26.15], [-1.27, 5.26, 25.18], [-0.33, 2.58, 24.22], [-6.0, 4.37, 24.22], [-3.16, 3.48, 23.24], [-0.34, 4.39, 22.27], [-5.99, 2.57, 22.32], [-1.28, 1.69, 21.42], [-0.35, 6.15, 20.22], [-2.24, 4.29, 20.1], [-6.86, 3.42, 19.68]], "largest_force_eV_per_A": 0.034}, "notes_on_the_results": {"warnings": ["The joined cell has rearranged, moving an atom of Ge in Ni₂Ge by 1.2 Å, and another search could end elsewhere."]}, "run_times": ["structure search with the learned potential PET-MAD and D3 (102 atoms): 251 s on 16 vCPUs (AMD EPYC).", "r²SCAN+rVV10 relaxation of a slab in our DFT code, 7 runs (42 to 102 atoms): 63 to 301 s each on 16 vCPUs (AMD EPYC, Intel Xeon).", "r²SCAN+rVV10 single point of a slab in our DFT code, 7 runs (42 to 102 atoms): 65 to 452 s each on 16 vCPUs (AMD EPYC)."]}